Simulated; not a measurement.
{"formula": "NbCrB3", "space_group": "Cmcm", "property": "altermagnetism and spin splitting", "method": {"name": "r²SCAN", "program": "dft", "known_error": "Its classing of a given order agreed with a second analysis for all 137 antiferromagnets in our tests, so it is as sure as the calculated order and structure."}, "notes": ["In the calculated order, spins are opposed in half of the Cr–Cr pairs at 2.77 Å and in all at 3.03 Å. The real crystal's pattern can be another.", "The remaining notes are on the crystal's structure and ground state.", "r²SCAN puts the magnetic metals Cr, Fe and Co too low in energy beside many of their compounds, so one that has been made can seem unstable, most of all where that element is among its competing phases.", "A non-collinear magnetic order, of which none was calculated, may be lower.", "r²SCAN can give a metal moments that are too large, or that the real one lacks, and can choose the wrong order."], "values": {"is_altermagnet": false, "largest_spin_moment_within_a_sphere_μB": 1.69}, "structure": {"cell": {"a": 3.247, "b": 18.464, "c": 3.032}, "sites": [["Nb", "4c", 0, 0.0735, 0.25], ["Cr", "4c", 0, 0.7948, 0.25], ["B", "4c", 0, 0.3754, 0.25], ["B", "4c", 0, 0.4755, 0.25], ["B", "4c", 0, 0.6758, 0.25]], "relaxed_in": "r²SCAN", "starting_structure": "a guess, made by putting other elements into a known structure and scaling its cell"}, "ground_state": {"method": "r²SCAN", "program": "dft", "energy_above_hull_meV_per_atom": 4, "magnetic_order": "antiferromagnetic"}, "notes_on_the_results": {"notes": ["It isn't an altermagnet, since a translation takes one spin's atoms to the other's, which makes the two spins' bands the same at every k-point. None of the orders that were searched is one."]}}